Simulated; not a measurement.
{"material": "amorphous Hf₉₀Al₁₀ oxynitride with 45% N", "nominal_atomic_percent": {"Al": 3.86, "Hf": 34.72, "N": 27.64, "O": 33.78}, "how_its_cells_were_made": "The learned potential PET-MAD-S 1.6 cooled 6 melts of about 101 atoms (starting temperature 4300 to 4500 K) at 94 to 300 K/ps, with its pressure corrected to DFT's, to 45% of their starting temperature, and then to 300 K in a few ps. VASP, in r²SCAN+rVV10 without spin, then relaxed each glass's atoms and volume at 0 K. Springs kept the hot anions from pairing. So fast a quench leaves more disorder than a real glass has, and the composition may really crystallise or unmix.", "cell": "Number 6 of 6. One cell's values scatter about the glass's.", "atoms_in_the_cell": {"Al": 4, "Hf": 35, "N": 28, "O": 34}, "structure": {"method": "A learned potential's quench, last relaxed in r²SCAN+rVV10 by our DFT code.", "cubic_cell_side_angstrom": 10.821, "positions_angstrom": {"Al": [[8.09, 4.25, 5.59], [1.75, 10.62, 2.63], [8.9, 2.58, 10.68], [6.74, 0.53, 9.84]], "Hf": [[10.13, 9.17, 4.28], [2.19, 7.49, 4.27], [2.97, 10.27, 5.8], [0.77, 1.76, 5.32], [8.51, 1.66, 4.92], [6.04, 7.72, 9.43], [9.01, 8.48, 10.04], [5.5, 1.51, 6.58], [7.15, 2.25, 2.23], [1.37, 3.84, 10.48], [2.6, 4.16, 2.76], [10.38, 3.85, 7.71], [0.21, 6.62, 2.01], [0.06, 5.16, 4.82], [6.14, 9.58, 4.39], [5.05, 7.39, 6.42], [1.39, 6.58, 8.41], [5.27, 10.12, 1.26], [7.56, 7.82, 2.11], [9.01, 6.67, 6.91], [2.62, 2.04, 7.95], [7.31, 3.28, 8.29], [4.13, 7.27, 1.4], [4.25, 4.96, 9.02], [7.83, 9.6, 7.29], [4.56, 2.48, 0.16], [9.06, 10.64, 1.75], [3.99, 1.45, 3.31], [5.69, 4.7, 3.63], [3.37, 4.35, 5.9], [10.27, 3.31, 2.22], [3.6, 9.87, 9.23], [6.81, 5.05, 0.48], [0.43, 9.51, 7.35], [10.77, 0.86, 9.6]], "N": [[5.53, 8.37, 2.52], [9.78, 3.2, 5.62], [1.41, 0.48, 6.91], [3.2, 3.21, 9.7], [3.16, 2.47, 1.68], [7.31, 3.46, 3.97], [10.69, 2.29, 0.43], [7.7, 1.3, 0.39], [4.44, 3.13, 7.28], [9.06, 1.64, 2.89], [9.09, 2.54, 8.89], [5.89, 0.7, 2.7], [1.68, 3.26, 6.5], [4.91, 0.53, 10.34], [1.12, 4.8, 1.44], [2.21, 0.65, 4.21], [6.71, 8.37, 5.87], [6.01, 3.8, 9.81], [0.13, 5.88, 6.83], [4.11, 3.3, 4.21], [4.41, 8.66, 10.69], [0.08, 10.05, 2.59], [2.13, 5.49, 4.53], [8.24, 9.28, 3.43], [0.11, 7.25, 3.96], [3.9, 8.49, 5.1], [8.38, 4.79, 7.49], [7.97, 7.77, 8.33]], "O": [[10.7, 7.95, 8.93], [7.46, 9.45, 0.92], [2.56, 5.82, 9.9], [3.15, 5.87, 7.36], [0.22, 5.03, 9.31], [0.88, 3.2, 3.68], [7.49, 6.99, 10.81], [7.21, 0.19, 5.68], [0.83, 2.55, 8.82], [5.76, 3.61, 1.61], [9.54, 8.74, 6.33], [8.69, 5.86, 5.11], [2.2, 8.61, 8.04], [9.66, 10.48, 8.22], [4.1, 5.51, 2.44], [5.62, 6.26, 8.14], [8.48, 3.91, 0.95], [2.23, 7.54, 2.22], [10.04, 0.37, 5.22], [4.74, 0.31, 5.06], [5.07, 6.12, 10.71], [6.66, 1.15, 8.18], [7.24, 9.74, 9.33], [7.12, 2.77, 6.29], [5.2, 5.61, 5.35], [1.25, 9.02, 5.48], [4.95, 8.8, 8.03], [1.83, 0.13, 9.57], [9.89, 5.16, 2.92], [9.91, 10.21, 10.77], [6.83, 5.92, 2.37], [9.6, 7.62, 1.09], [3.95, 0.39, 7.52], [3.37, 10.42, 2.03]]}}, "density": {"method": "The volume that VASP's r²SCAN+rVV10 gave after the learned potential's quench.", "known_error": "It was 4% from the measured density (root mean square) in 45 oxide glasses and dense films.", "g_per_cm3": 9.56}, "thermal_conductivity": {"method": "Calculated by the harmonic theory of Allen and Feldman, in r²SCAN+rVV10 without spin, by our plane-wave PAW DFT code. That relaxed the cell's atoms again at its volume, to 0.003 eV/Å, and found its force constants by perturbation theory, at 500 eV and Γ. They were interpolated to 4×4×4 wavevectors, with the long-ranged forces of the Born charges. A mode's diffusivity sums its couplings to the others by the heat flux, and we gave that sum's delta function a Gaussian's standard deviation of 1.2 meV, which is four spacings of the lower half of the modes. The modes have Bose–Einstein statistics, and the structure is frozen at every temperature. Anharmonicity, the long free paths of sound waves, any electrons' heat and a film's interfaces are left out.", "known_error": "It usually reads low, and it failed its check on films. For about 55 bulk oxide glasses at room temperature, it gave a median 0.8 of the measured value, and 0.65 to 1.1 for eight in ten. About a quarter of those were measured as diffusivities, which we multiplied by our own heat capacities. For 19 oxide and nitride films the median was 0.8 too, but that range was 0.5 to 1.6, and it predicted the changes between one laboratory's films no better than assuming none. In–Zn and In–Ga–Zn oxides read 0.45 to 0.75, and no oxide of Hf or Zr could be checked. Other temperatures are nearly unchecked, and the cold values can be much lower still, as Si₃N₄'s was at 100 K.", "at_300_k_w_per_m_k": 0.787, "along_x_y_and_z_at_300_k_w_per_m_k": [0.798, 0.8, 0.763], "by_temperature_w_per_m_k": {"100 K": 0.389, "150 K": 0.53, "200 K": 0.642, "250 K": 0.725, "300 K": 0.787, "400 K": 0.865, "500 K": 0.908, "600 K": 0.935}}, "dielectric_response": {"method": "Perturbation theory in r²SCAN+rVV10 by our DFT code, on a shifted 2×2×2 mesh, with the ions' part from the harmonic modes at Γ. One soft mode can dominate that part in a cell.", "known_error": "These weren't themselves checked against measurements. In 356 oxide cells both constants were a median 2% above those of a method in VASP, whose static constant erred by about 25% against measured oxides. That one was 1.6 to 1.8 times too high for five of nine films with much La or Zr, and only 0.4 to 0.6 of the four highest measured constants, those of Nb₂O₅, SrTa₂O₆, LaLuO₃ and a bismuth borate.", "electronic_dielectric_constant": 5.68, "static_dielectric_constant": 22.4, "mean_born_charges_e": {"Al": 2.79, "Hf": 4.88, "N": -3.24, "O": -2.68}}, "notes_on_the_results": {"remarks": ["1 of the 6 melts showed Bragg peaks at first, and ended amorphous only when cooled again, faster."]}, "run_times": ["r²SCAN+rVV10 relaxation, perturbation theory with a field and Allen–Feldman sums in our DFT code (101 atoms): 931 s on 16 vCPUs (AMD EPYC)."]}